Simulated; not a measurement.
{"formula": "Ba3Bi2O8", "space_group": "R-3m", "property": "effective masses", "method": {"name": "r²SCAN without spin–orbit coupling or phonons, as the bare bands' conductivity masses, averaged over each edge's carriers at 300 K", "program": "The DFT code and BoltzTraP2 26.3.1", "known_error": "In our tests against HSE06 with spin–orbit coupling, r²SCAN's mean masses were 8% off for the electrons of 12 semiconductors and 13% off for the holes of nine, which were mostly too light."}, "notes": ["A carrier's mass is the harmonic mean over directions.", "The distance to the next band is the least at one k-point, among the states within 0.1 eV of the edge.", "The remaining notes are on the crystal's structure and ground state.", "The gap in r²SCAN is typically 20 to 30% too narrow, by our tests."], "structure": {"cell": {"a": 6.215, "c": 21.662}, "sites": [["Ba", "3a", 0, 0, 0], ["Ba", "6c", 0, 0, 0.199], ["Bi", "6c", 0, 0, 0.406], ["O", "6c", 0, 0, 0.3144], ["O", "18h", 0.1579, 0.8421, 0.1024]], "relaxed_in": "r²SCAN", "starting_structure": "a calculated one from the Open Quantum Materials Database"}, "values": {"electron_mass_mₑ": 0.4, "electron_masses_by_direction_mₑ": {"in the ab plane": 0.45, "along c": 0.33}, "electron_density_of_states_mass_mₑ": 0.39, "effective_density_of_conduction_states_at_300_K_per_cm3": 6.1e+18, "conduction_bottom_at": "Γ", "distance_to_the_next_conduction_band_eV": 0.48, "hole_mass_mₑ": 1.6, "hole_masses_by_direction_mₑ": {"in the ab plane": 4.2, "along c": 0.74}, "hole_density_of_states_mass_mₑ": 2.2, "effective_density_of_valence_states_at_300_K_per_cm3": 8.4e+19, "valence_top_at": "Γ", "distance_to_the_next_valence_band_eV": 0.03}, "ground_state": {"method": "r²SCAN", "program": "dft", "energy_above_hull_meV_per_atom": 99, "magnetic_order": "none"}, "run_times": {"this_property": ["r²SCAN single point with band energies, 2 runs (13 atoms, 50 k-points): 9 s (bands at 27 k-points) and 11 s (bands at 32 k-points) on 4 vCPUs (AMD EPYC).", "r²SCAN single point with band energies, 4 runs (13 atoms, 50 k-points): from 8 s (bands at 127 k-points) to 17 s (bands at 320 k-points) on 16 vCPUs (AMD EPYC), summing to 45 s.", "BoltzTraP2, band interpolation and Boltzmann transport (13 atoms, 9 bands, 272 irreducible k-points): 12 s on 4 vCPUs (Intel Xeon).", "Together these used 14 vCPU-minutes."]}}